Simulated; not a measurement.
{"formula": "K2SrCl4", "space_group": "Pbam", "property": "spin–orbit splittings at the band edges", "method": {"name": "r²SCAN with spin–orbit coupling", "program": "dft", "known_error": "In our tests on 11 semiconductors with no atom heavier than tellurium, r²SCAN's split-off energies were typically 5% under the measured ones (in Carrier and Wei, arXiv:cond-mat/0403409), while its gaps are usually too narrow, and its spin splittings have had only one test against measurement (Sakano et al., arXiv:1205.3005)."}, "notes": ["The bands, and so the gap, were made self-consistent with spin–orbit coupling, with no atom moved.", "The crystal has an inversion, which with time reversal keeps every level twofold, so no band's spins are split.", "The remaining notes are on the crystal's structure and ground state.", "The gap of a halide in r²SCAN+rVV10 is typically 25 to 35% too narrow, by our tests."], "structure": {"cell": {"a": 7.689, "b": 12.565, "c": 4.438}, "sites": [["K", "4g", 0.0786, 0.3165, 0], ["Sr", "2b", 0, 0, 0.5], ["Cl", "4g", 0.2336, 0.0474, 0], ["Cl", "4h", 0.1426, 0.7913, 0.5]], "relaxed_in": "r²SCAN+rVV10", "starting_structure": "a calculated one from the Alexandria database"}, "values": {"r²SCAN_gap_without_the_coupling_eV": 5.87, "r²SCAN_gap_with_the_coupling_eV": 5.85, "valence_top_at": "Γ", "conduction_bottom_at": "Γ", "valence_spin_splitting_meV": 0, "valence_spin_splitting_coefficient_α_eV_Å": 0, "conduction_spin_splitting_meV": 0, "conduction_spin_splitting_coefficient_α_eV_Å": 0}, "ground_state": {"method": "r²SCAN+rVV10", "program": "dft", "energy_above_hull_meV_per_atom": 18, "magnetic_order": "none"}, "notes_on_the_results": {"notes": ["Without the coupling, neither edge is a threefold level that lies clear of the other bands, so no split-off energy is given.", "The remaining notes are on the crystal's structure and ground state.", "Another structure of this formula, one from the Materials Project in space group Cc, lies 7 meV per atom below the crystal."]}, "run_times": {"this_property": ["r²SCAN single point, 2 runs (14 atoms): 18 s (30 k-points) and 20 s (135 k-points) on 4 vCPUs (Intel Xeon).", "r²SCAN single point with band energies (14 atoms, 30 k-points, bands at 48 k-points): 20 s on 16 vCPUs (Intel Xeon).", "r²SCAN single point with band energies (14 atoms, 30 k-points, bands at 4 k-points): 15 s on 4 vCPUs (Intel Xeon).", "r²SCAN+SOC single point with band energies (14 atoms, 30 k-points, with a search for the band edges over many further k-points): 10 s on 16 vCPUs (Intel Xeon).", "Together these used 12 vCPU-minutes."]}}